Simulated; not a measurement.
{"formula": "Ca6Sb3O2", "space_group": "I4/mmm", "property": "plasma frequency and Fermi velocity", "method": {"name": "r²SCAN+rVV10", "program": "The DFT code and BoltzTraP2 26.3.1", "known_error": "In our tests on 28 metals, its plasma frequencies missed the measured ones by 13% in the median and were mostly too high, most of all in the magnets Fe and FeSn, at 1.7 and 2.6 times the measured."}, "notes": ["BoltzTraP2 interpolated the bands from 1223 irreducible k-points. The sums over the Fermi surface are at 300 K, without spin–orbit coupling. The plasma frequency is Drude's, unscreened. All electrons are taken to have one mean free path λ, which isn't calculated. Correlations that make electrons heavier are left out."], "structure": {"cell": {"a": 4.676, "c": 25.072}, "sites": [["Ca", "4e", 0, 0, 0.3073], ["Ca", "8g", 0, 0.5, 0.0858], ["Sb", "2a", 0, 0, 0], ["Sb", "4e", 0, 0, 0.1789], ["O", "4e", 0, 0, 0.398]], "relaxed_in": "r²SCAN+rVV10", "starting_structure": "a calculated one from the Alexandria database"}, "values": {"plasma_frequency_eV": 2.23, "rms_fermi_velocity_1e5_m_per_s": 3.2, "resistivity_times_mean_free_path_1e-16_ohm_m2": 34.6, "lowest_plasma_frequency_eV": 1.66, "highest_plasma_frequency_eV": 2.47, "resistivity_times_mean_free_path_along_best_axis_1e-16_ohm_m2": 27.7, "resistivity_times_mean_free_path_along_worst_axis_1e-16_ohm_m2": 68.2}, "ground_state": {"method": "r²SCAN+rVV10", "program": "dft", "energy_above_hull_meV_per_atom": 85, "magnetic_order": "none"}, "notes_on_the_results": {"notes": ["The plasma frequency is 2.47 eV in the ab plane and 1.66 along c, with a root mean square of 2.23. On their own k-mesh, these sums have 0.47 states per eV and atom at the Fermi level.", "The resistivity times λ is 27.7 × 10⁻¹⁶ Ω m² in the ab plane and 68.2 along c, with a harmonic mean of 34.6."]}, "run_times": {"this_property": ["r²SCAN+rVV10 single point with band energies, 9 runs (11 atoms, 243 k-points): from 10 s (bands at 87 k-points) to 32 s (bands at 1,223 k-points) on 16 vCPUs (AMD EPYC), summing to 2.6 min.", "BoltzTraP2, band interpolation and Boltzmann transport, 5 runs (11 atoms, 7 bands): from 2 s (87 irreducible k-points) to 10 s (1,223 irreducible k-points) on 4 vCPUs (AMD EPYC), summing to 20 s.", "Together these used 43 vCPU-minutes."]}}